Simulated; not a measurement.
{"formula": "TiAu4", "space_group": "I4/m", "property": "magnetic ground state among collinear orders", "method": {"name": "r²SCAN", "program": "dft", "known_error": "On metals with no moment on V to Ni or in an f shell in our tests, it told rightly whether a magnet has a net moment or is an antiferromagnet in 4 of 7, gave moments to 7 of 18 that have no magnetic order, and made weak magnets' moments several times too large."}, "notes": ["The moments are spins alone, and a site's is that within a sphere whose radius is about 0.4 of its atom's shortest bond.", "The values with spin–orbit coupling rest on a further run, with no atom moved and the spins started along c. All the others leave it out."], "caution": "Some of these results are doubtful; see the notes after them.", "values": {"magnetic_order": "antiferromagnetic", "kind_of_order_is_decided_in_this_method": true, "net_moment_μB_per_formula_unit": 0.0, "site_moments_μB": {"Ti": [0.57, -0.57]}, "with_spin_orbit": {"sizes_of_spin_moments_μB": {"Ti": 0.53}}, "without_it_on_the_same_k_points": {"sizes_of_spin_moments_μB": {"Ti": 0.6}}, "list_of_orders": [{"order": "the ground state's order (spins opposed in none of the Ti–Ti pairs at 3.98 Å and all at 5.03 Å)", "energy_meV_per_magnetic_atom": -8.3}, {"order": "spins opposed in all of the Ti–Ti pairs at 3.98 Å and half at 5.03 Å (0.4 μB on Ti)", "energy_meV_per_magnetic_atom": -3.6}, {"order": "spins opposed in none of the Ti–Ti pairs at 3.98 Å and half at 5.03 Å (0.4 μB on Ti)", "energy_meV_per_magnetic_atom": -2.9}, {"order": "parallel spins (0.1 μB on Ti)", "energy_meV_per_magnetic_atom": 0}]}, "structure": {"cell": {"a": 6.511, "c": 4.008}, "sites": [["Ti", "2a", 0, 0, 0], ["Au", "8h", 0.2061, 0.3949, 0]], "relaxed_in": "r²SCAN", "starting_structure": "a calculated one from the Materials Project"}, "ground_state": {"method": "r²SCAN", "program": "dft", "energy_above_hull_meV_per_atom": 0}, "notes_on_the_results": {"notes": ["By their coarse meshes of k-points, the list's energies can be several meV off.", "Learned potentials relaxed some other structures of this formula and put them higher, and DFT didn't calculate them, so one may still be lower.", "Spins are parallel out to 4.01 Å, and opposed in all of the Ti–Ti pairs at 5.02 Å and in none at 6.51 Å. The spins form alternating (100) layers, 3.3 Å apart. Only some starts reach its moments, and DFT often gives such a metal moments that the real one lacks, so this one's may not be real.", "This is the lowest state found from five collinear starts. The list's distances and energies, per Ti, are from rougher runs with fewer k-points, on the structure relaxed from parallel spins. With the two compared states relaxed and with the full k-points, this state lies 12.8 meV per Ti below parallel spins. The list leaves out the state without moments, which lies at +0.9."]}}